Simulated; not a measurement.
{"formula": "Rb2NiPd3F12", "space_group": "C2", "property": "altermagnetism and spin splitting", "method": {"name": "r²SCAN+U (U = 2.4 eV on Ni)", "program": "dft", "known_error": "Its classing of a given order agreed with a second analysis for all 137 antiferromagnets in our tests, so it is as sure as the calculated order and structure."}, "notes": ["These values belong to the calculated collinear order, which may well not be the real one, and another order would have others.", "The remaining notes are on the crystal's structure and ground state.", "r²SCAN+U can choose the wrong magnetic order, or give one to a crystal that really has none."], "caution": "The crystal's structure or ground state is in some doubt; see the notes after the results.", "structure": {"cell": {"a": 12.549, "b": 7.907, "c": 7.262, "beta": 125.13}, "sites": [["Rb", "4c", 0.1323, 0, 0.9107], ["Ni", "2a", 0, 0.5448, 0], ["Pd", "2b", 0, 0.5449, 0.5], ["Pd", "4c", 0.2496, 0.2956, 0.4987], ["F", "4c", 0.0903, 0.5514, 0.8524], ["F", "4c", 0.1157, 0.7383, 0.1855], ["F", "4c", 0.1185, 0.3553, 0.1839], ["F", "4c", 0.1304, 0.7583, 0.5891], ["F", "4c", 0.1331, 0.3356, 0.5931], ["F", "4c", 0.1715, 0.0455, 0.3932]], "relaxed_in": "r²SCAN+U (U = 2.4 eV on Ni)", "starting_structure": "a calculated one from the Alexandria database"}, "values": {"is_altermagnet": false, "largest_spin_moment_within_a_sphere_μB": 1.72}, "ground_state": {"method": "r²SCAN+U", "program": "dft", "energy_above_hull_meV_per_atom": 43, "magnetic_order": "antiferromagnetic", "kind_of_order_is_decided_in_this_method": false}, "notes_on_the_results": {"notes": ["In the calculated order, spins are parallel out to 3.63 Å, and opposed in half of the Pd1–Pd2 pairs at 3.71 Å and in all of the Ni–Pd2 pairs at 3.71 Å. An element's sites are numbered as they come in the structure. The real crystal's pattern can be another.", "It isn't an altermagnet, since a translation takes one spin's atoms to the other's, which makes the two spins' bands the same at every k-point. None of the orders that were searched is one.", "The remaining notes are on the crystal's structure and ground state.", "The crystal's relaxation began in space group R-3m with 18 atoms in the primitive cell, and didn't keep that symmetry.", "The magnetic order is undecided, since the lowest states are too close to rank with confidence.", "Against the structure on which the magnetic orders were first compared, the lowest one's relaxation strains the crystal by up to 5.0% and shifts atoms by up to 0.33 Å.", "The crystal has moments on Pd, which has no U, and in our tests on such compounds the gap in r²SCAN+U was typically a third of HSE06's."]}}